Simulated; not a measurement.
{"formula": "Ti2IrPt5", "space_group": "Pbam", "property": "plasma frequency and Fermi velocity", "method": {"name": "r²SCAN", "program": "The DFT code and BoltzTraP2 26.3.1", "known_error": "In our tests on 28 metals, its plasma frequencies missed the measured ones by 13% in the median and were mostly too high, most of all in the magnets Fe and FeSn, at 1.7 and 2.6 times the measured."}, "notes": ["BoltzTraP2 interpolated the bands from 392 irreducible k-points. The sums over the Fermi surface are at 300 K, without spin–orbit coupling. The plasma frequency is Drude's, unscreened. All electrons are taken to have one mean free path λ, which isn't calculated. Correlations that make electrons heavier are left out."], "structure": {"cell": {"a": 5.536, "b": 11.078, "c": 3.889}, "sites": [["Ti", "4g", 0.2411, 0.1217, 0], ["Ir", "2b", 0, 0, 0.5], ["Pt", "2d", 0, 0.5, 0.5], ["Pt", "4g", 0.2485, 0.8763, 0], ["Pt", "4h", 0.0019, 0.7507, 0.5]], "relaxed_in": "r²SCAN", "starting_structure": "a calculated one from the Alexandria database"}, "values": {"plasma_frequency_eV": 3.12, "rms_fermi_velocity_1e5_m_per_s": 3.53, "resistivity_times_mean_free_path_1e-16_ohm_m2": 20.2, "lowest_plasma_frequency_eV": 2.9, "highest_plasma_frequency_eV": 3.47, "resistivity_times_mean_free_path_along_best_axis_1e-16_ohm_m2": 16.0, "resistivity_times_mean_free_path_along_worst_axis_1e-16_ohm_m2": 24.4}, "ground_state": {"method": "r²SCAN", "program": "dft", "energy_above_hull_meV_per_atom": 1, "magnetic_order": "none"}, "notes_on_the_results": {"notes": ["The plasma frequency is 3.47 eV along a, 2.97 along c and 2.90 along b, with a root mean square of 3.12. On their own k-mesh, these sums have 0.45 states per eV and atom at the Fermi level.", "The resistivity times λ is 16.0 × 10⁻¹⁶ Ω m² along a, 22.1 along c and 24.4 along b, with a harmonic mean of 20.2."]}, "run_times": {"this_property": ["r²SCAN single point with band energies, 5 runs (16 atoms, 180 k-points): from 9 s (bands at 64 k-points) to 50 s (bands at 320 k-points) on 16 vCPUs, summing to 2.4 min.", "BoltzTraP2, band interpolation and Boltzmann transport, 3 runs (16 atoms, 10 bands): from 6 s (64 irreducible k-points) to 10 s (392 irreducible k-points) on 4 vCPUs (AMD EPYC), summing to 22 s.", "Together these used 40 vCPU-minutes."]}}